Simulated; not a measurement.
{"formula": "Ti8C4Bi", "space_group": "C2/m", "property": "optical response and colour of a metal", "method": {"name": "r²SCAN", "program": "dft", "known_error": "In our tests on 21 metals, its reflectance near 633 nm missed the measured one by 4 percentage points in the median, but by 19 to 28 in copper, TiN and AuAl₂, and in an earlier test by 38 in VN."}, "notes": ["The spectrum is that of independent particles, without local fields or spin–orbit coupling. The free electrons' damping isn't calculated, but taken as 0.1 eV. The transitions between bands are smeared by 0.1 eV, and their lifetimes, which would smooth peaks and dips, are left out.", "A reflectance is a flat surface's at normal incidence, and the colour is that of its mirror reflection in daylight. They and ε are means over polarisations. The film is free-standing and has that mean ε, and the sunlight is AM1.5G. The sphere is far smaller than the wavelength, and a value for a range is a mean over photon energy. The dip is the lowest clear local minimum from 390 to 750 nm, and its place is only rough.", "The lowest plasmon is taken as the first energy at which ε₁ rises through zero with an ε₂ under 2, or under 5 if that zero is sharp. The strongest peak of energy loss can lie far higher. Over 8 eV ε₁ often grazes zero, so the plasmon can be many eV wide, and another zero could have counted. Its energy hasn't been tested against measurement."], "values": {"unscreened_plasma_energy_of_free_electrons_eV": 2.63, "least_unscreened_plasma_energy_over_polarisations_eV": 1.9, "polarisation_of_plasmon_and_onset": "in the direction in which the crystal conducts best", "lowest_plasmon_eV": 15.94, "interband_onset_eV": null, "reflectance_percent": {"450 nm": 43, "550 nm": 41, "633 nm": 47, "650 nm": 47}, "permittivity_at_633_nm": {"ε1": 2.4, "ε2": 16}, "dip_in_reflectance": {"wavelength_nm": 520, "reflectance_percent": 41}, "interband_ε2": {"0.5 eV": 58, "0.75 eV": 39, "1 eV": 33, "1.25 eV": 25, "1.5 eV": 21, "2 eV": 15, "3 eV": 15, "5 eV": 10}, "colour_CIELAB": {"L*": 71, "a*": 5, "b*": 0, "C*": 5}, "sunlight_absorbed_by_an_opaque_piece_percent": 48, "daylight_through_a_10_nm_film_percent": 33, "width_of_hyperbolic_range_eV": 0.0, "absorption_of_a_small_sphere_in_water_um2_per_um3": {"400 to 700 nm": 13, "700 to 1350 nm": 6.1}, "mean_interband_ε2_from_800_to_2500_nm": 33}, "structure": {"cell": {"a": 14.824, "b": 3.138, "c": 10.098, "beta": 129.77}, "sites": [["Ti", "4i", 0.0387, 0, 0.7233], ["Ti", "4i", 0.2894, 0, 0.9261], ["Ti", "4i", 0.3316, 0, 0.6524], ["Ti", "4i", 0.369, 0, 0.4104], ["C", "4i", 0.1481, 0, 0.4646], ["C", "4i", 0.333, 0, 0.1696], ["Bi", "2a", 0, 0, 0]], "relaxed_in": "r²SCAN", "starting_structure": "a calculated one from the Alexandria database"}, "ground_state": {"method": "r²SCAN", "program": "dft", "energy_above_hull_meV_per_atom": 25, "magnetic_order": "none"}, "notes_on_the_results": {"notes": ["The free electrons' plasma energy is 2.63 eV (3.5 along b, 2.2 at 19° from a and 1.9 at 59° from c). The plasmon is given for light polarised in the direction in which the crystal conducts best. That polarisation's ε₁ first rises through zero at 1.68 eV, but with an ε₂ of 17 that is too damped to count as a plasmon. The lowest zero that is sharp, or has little loss, is the plasmon at 15.94 eV.", "Up to 8 eV, the mean ε₂ of the transitions between bands has local peaks of 16 at 3.6 eV and 12 at 5.8 eV. For light polarised in the direction in which the crystal conducts best, the ε₂ of the transitions between bands is already over 1 at 0.3 eV, the lowest energy that is looked at, so no onset is given. A clear window, in which it stays under 1 just above the plasmon, is looked for only where the plasmon lies under 5 eV.", "At 633 nm, depending on the polarisation, the reflectance runs from 43 to 50%, a contrast of 7 points.", "The absorption of a small sphere of it in water has no strong, clear peak between 0.5 and 5 eV, but rises to 43 μm² per μm³ by 5 eV. The sphere's plasmon needs ε₁ near −3.5 and a small ε₂.", "From 0.3 eV, the lowest energy that is looked at, to 1.67 eV, ε₁ is negative for one polarisation and positive for another, and that is the widest of several such stretches. But to count as hyperbolic it has to be larger in size than ε₂ in both, and no such range is 0.05 eV wide. Within that stretch it comes nearest at 0.68 eV, where ε is −15 + 44i along b and 13 + 47i at 21° from a."]}, "run_times": {"this_property": ["r²SCAN single point with independent-particle optics (13 atoms, 375 k-points, 162 bands, k·p interpolation between the k-points): 57 s on 16 vCPUs (AMD EPYC)."]}}